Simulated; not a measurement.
{"formula": "Ta2Be17", "space_group": "R-3m", "property": "Bader charges", "method": {"name": "r²SCAN, with Bader's analysis of the density", "program": "our DFT code", "known_error": "In our tests on over 100 crystals, our DFT code's and VASP's mean charges of an element differed by 0.01 e in the median, and by about 0.3 e at most, in perchlorates, where our DFT code's match a calculation with all the electrons."}, "notes": ["A Bader charge is not an oxidation state: in a salt it's usually smaller, and in an alloy it also counts how the atoms share the space.", "Our own script averages the atoms' charges, and gives any maximum of the density on a bond between two like atoms of a non-metal or metalloid to those atoms.", "Electrons between the atoms, as in an electride, count as an atom's unless the density has a maximum there.", "The values leave out spin–orbit coupling."], "caution": "Some of these results are doubtful; see the notes after them.", "structure": {"cell": {"a": 7.347, "c": 10.687}, "sites": [["Ta", "6c", 0, 0, 0.3408], ["Be", "6c", 0, 0, 0.0991], ["Be", "9d", 0.5, 0, 0.5], ["Be", "18f", 0.2952, 0, 0], ["Be", "18h", 0.1639, 0.8361, 0.489]], "relaxed_in": "r²SCAN", "starting_structure": "a calculated one from the Materials Project"}, "values": {"mean_charges_e": {"Ta": 0.61, "Be": null}, "mean_basin_volumes_Å3": {"Ta": 16.3, "Be": 4.0}, "electrons_outside_the_atoms_per_formula_unit": null}, "ground_state": {"method": "r²SCAN", "program": "our DFT code", "energy_above_hull_meV_per_atom": 0, "magnetic_order": "none"}, "notes_on_the_results": {"notes": ["The density has maxima away from the nuclei, whose 18.13 electrons per formula unit belong to no atom.", "Some are so faint that a small change of the density could remove them. Be has +1.00 e with them and about −0.07 without, so its charge is not settled.", "The basins leave out 39% of the cell, where the density is under 0.001 electrons per bohr³ or belongs to no atom."]}, "run_times": {"this_property": ["Our DFT code, r²SCAN single point with Bader charges (19 atoms, 9×9×9 k-mesh): 73 s on 16 vCPUs (AMD EPYC)."]}}